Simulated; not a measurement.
{"formula": "NaSr4Sb3O12", "space_group": "P2_1/c", "property": "spin–orbit splittings at the band edges", "method": {"name": "r²SCAN with spin–orbit coupling", "program": "dft", "known_error": "In our tests on 11 semiconductors with no atom heavier than tellurium, r²SCAN's split-off energies were typically 5% under the measured ones (in Carrier and Wei, arXiv:cond-mat/0403409), while its gaps are usually too narrow, and its spin splittings have had only one test against measurement (Sakano et al., arXiv:1205.3005)."}, "notes": ["The bands, and so the gap, were made self-consistent with spin–orbit coupling, with no atom moved.", "The crystal has an inversion, which with time reversal keeps every level twofold, so no band's spins are split.", "The remaining notes are on the crystal's structure and ground state.", "The gap in r²SCAN is typically 20 to 30% too narrow, by our tests."], "values": {"r²SCAN_gap_without_the_coupling_eV": 3.06, "r²SCAN_gap_with_the_coupling_eV": 3.06, "valence_top_at": "Γ", "conduction_bottom_at": "Γ", "valence_spin_splitting_meV": 0, "valence_spin_splitting_coefficient_α_eV_Å": 0, "conduction_spin_splitting_meV": 0, "conduction_spin_splitting_coefficient_α_eV_Å": 0}, "structure": {"cell": {"a": 8.119, "b": 8.103, "c": 11.453, "beta": 134.83}, "sites": [["Na", "2a", 0, 0, 0], ["Sr", "4e", 0.0268, 0.246, 0.2617], ["Sr", "4e", 0.4618, 0.7454, 0.7262], ["Sb", "2b", 0.5, 0, 0], ["Sb", "2c", 0, 0, 0.5], ["Sb", "2d", 0.5, 0, 0.5], ["O", "4e", 0.015, 0.7282, 0.0391], ["O", "4e", 0.2144, 0.5352, 0.9643], ["O", "4e", 0.2393, 0.5353, 0.4667], ["O", "4e", 0.2844, 0.0373, 0.7498], ["O", "4e", 0.3039, 0.0339, 0.2721], ["O", "4e", 0.4863, 0.2499, 0.0288]], "relaxed_in": "r²SCAN", "starting_structure": "a calculated one from the Materials Project"}, "ground_state": {"method": "r²SCAN", "program": "dft", "energy_above_hull_meV_per_atom": 15, "magnetic_order": "none"}, "notes_on_the_results": {"notes": ["Without the coupling, neither edge is a threefold level that lies clear of the other bands, so no split-off energy is given."]}, "run_times": {"this_property": ["r²SCAN+SOC single point with band energies (40 atoms, 3×3×3 k-mesh, with a search for the band edges over many further k-points): 46 s on 16 vCPUs (AMD EPYC)."]}}